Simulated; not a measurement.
{"formula": "Ba3TiMoO8", "space_group": "R3m", "property": "electronic permittivity and Born charges", "method": {"name": "HSE06 perturbation theory, with the ions held, on the structure from r²SCAN", "program": "dft", "known_error": "In our tests of HSE06 on 19 crystals without moments, the electronic permittivity was typically 2% from the measured one, and at worst 35% too low."}, "notes": ["The indices and the reflectance, at normal incidence, hold well below the gap and above the vibrations, and the polarisability is by Clausius and Mossotti's relation. A single permittivity is a mean over directions, and the single index and the reflectance follow from the mean electronic permittivity. The principal indices are listed lowest first, and the birefringence is their spread.", "Tensors have x along a and y in the plane of a and b, and a Born tensor is that of the atom at its site's listed position, with a row for each direction of the field. An element's sites are numbered in the structure's order.", "The remaining notes are on the crystal's structure and ground state.", "In a wide-gap oxide of Ti, V, Nb, Ta, Mo or W, the gap in r²SCAN is typically 0 to 15% below the measured edge of absorption, by our tests."], "caution": "Some of these results are doubtful; see the notes after them.", "values": {"electronic_permittivity": 3.5, "refractive_index": 1.87, "principal_refractive_indices": [1.863, 1.863, 1.888], "birefringence": 0.025, "reflectance_below_the_gap": 0.092, "electronic_polarisability_Å3_per_formula_unit": 23.7, "electronic_permittivity_tensor": [[3.47, 0, 0], [0, 3.47, 0], [0, 0, 3.57]], "born_charges_e": [{"site": "Ba1", "mean": 2.96, "tensor": [[2.53, 0, 0], [0, 2.53, 0], [0, 0, 3.81]]}, {"site": "Ba2", "mean": 2.7, "tensor": [[2.77, 0, 0], [0, 2.77, 0], [0, 0, 2.55]]}, {"site": "Ba3", "mean": 3.01, "tensor": [[2.92, 0, 0], [0, 2.92, 0], [0, 0, 3.18]]}, {"site": "Ti", "mean": 3.38, "tensor": [[3.33, 0, 0], [0, 3.33, 0], [0, 0, 3.5]]}, {"site": "Mo", "mean": 4.09, "tensor": [[4.01, 0, 0], [0, 4.01, 0], [0, 0, 4.26]]}, {"site": "O1", "mean": -1.76, "tensor": [[-0.9, 0, 0], [0, -0.9, 0], [0, 0, -3.49]]}, {"site": "O2", "mean": -2.11, "tensor": [[-1.33, 0, 0], [0, -1.33, 0], [0, 0, -3.68]]}, {"site": "O3", "mean": -2.27, "tensor": [[-2.86, 0.73, 0.48], [0.73, -2.01, -0.28], [0.54, -0.31, -1.94]]}, {"site": "O4", "mean": -1.82, "tensor": [[-2.45, 0.75, 0.59], [0.75, -1.58, -0.34], [0.62, -0.36, -1.44]]}]}, "structure": {"cell": {"a": 5.944, "c": 21.41}, "sites": [["Ba", "3a", 0, 0, 0], ["Ba", "3a", 0, 0, 0.1879], ["Ba", "3a", 0, 0, 0.4036], ["Ti", "3a", 0, 0, 0.7929], ["Mo", "3a", 0, 0, 0.6058], ["O", "3a", 0, 0, 0.5238], ["O", "3a", 0, 0, 0.8774], ["O", "9b", 0.1649, 0.8351, 0.7623], ["O", "9b", 0.1705, 0.8295, 0.2991]], "relaxed_in": "r²SCAN", "starting_structure": "a calculated one from the Alexandria database"}, "ground_state": {"method": "r²SCAN", "program": "dft", "energy_above_hull_meV_per_atom": 21, "magnetic_order": "none"}, "notes_on_the_results": {"notes": ["The structure's stability wasn't tested in HSE06. In r²SCAN a vibration at Γ is imaginary, at 90i cm⁻¹."]}, "run_times": {"this_property": ["HSE06 single point (13 atoms, 16 k-points): 8 s on 16 vCPUs (AMD EPYC).", "HSE06 DFPT permittivity and Born charges with their ground state (13 atoms, 16 k-points, further k-points of its own for the field's response): 1.9 min on 16 vCPUs (Intel Xeon).", "Together these used 32 vCPU-minutes."]}}